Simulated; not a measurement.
{"formula": "LaMgCoAl2", "space_group": "P4/mmm", "property": "orbital make-up of the electronic states", "method": {"name": "r²SCAN, with Löwdin's projections of the states", "program": "our DFT code", "known_error": "In our tests on 61 crystals, our DFT code and VASP agreed within 0.05 eV on a centre and 1 point on a share nine times in ten, but another choice of orbitals often changes a share by 10 to 60% of itself, and typically moves a centre by 0.1 eV, or by 0.3 for an early metal's d and 0.7 for a metal's p."}, "notes": ["Our DFT code projects the states on free atoms' orbitals, made orthogonal by Löwdin's method, and our own script averages over energy, so counts and shares are approximate.", "A shell's centre is the mean energy of the middle 80% of its filled states, over all its element's atoms, and its marks are the means around their 10% and 90% points. Its count includes its share of the bonds, so a formally empty shell has one too.", "Energies are from the Fermi level, and states are counted down to −12 eV, or −17 for La 5d and Al 3p. A shell may have gaps between its marks, so its centre is a mean and needn't be a level. Weight in a distant band can pull a mark far out, and the centre too.", "Densities of states are of both spins, and are converged to about 5%, except beside narrow peaks and in dips. Those at the Fermi level are averaged over about 0.1 eV, so beside a steep edge they take in its tail.", "The rest of the states lies in shells that aren't named, such as most elements' outer s, or in no orbital, as between the atoms. Most metals' empty p shells aren't projected on, so their neighbours' counts and shares take in part of that weight.", "The d shell of La is wide enough to take in part of the neighbours' states, so its weight in the filled states and at the Fermi level can be too high.", "The f shell of La is empty in the free atom, so its count is mixed in from other states, and its weight in the filled states and at the Fermi level depends much on the projection.", "The remaining notes are on the crystal's structure and ground state.", "r²SCAN puts the magnetic metals Cr, Fe and Co too low in energy beside many of their compounds, so one that has been made can seem unstable, most of all where that element is among its competing phases."], "caution": "The crystal's structure or ground state is in some doubt; see the notes after the results.", "values": {"filled_shells": {"La 5d": {"electrons_per_atom": 2.7, "centre_eV": -2.15, "lower_mark_eV": -5.1, "upper_mark_eV": -0.5}, "La 4f": {"electrons_per_atom": 0.1, "centre_eV": -1.57, "lower_mark_eV": -3.7, "upper_mark_eV": -0.4}, "Co 3d": {"electrons_per_atom": 8.2, "centre_eV": -2.18, "lower_mark_eV": -3.1, "upper_mark_eV": -1.1}, "Al 3p": {"electrons_per_atom": 2.2, "centre_eV": -2.75, "lower_mark_eV": -5.6, "upper_mark_eV": -1.1}}, "states_at_the_fermi_level_per_eV_per_atom": 0.18, "mean_states_per_eV_per_atom_in_ranges_from_the_fermi_level": {"−1.5 to 0 eV": 0.49, "−0.3 to 0 eV": 0.19, "0 to 0.3 eV": 0.25, "0 to 1.5 eV": 0.64}, "shares_at_the_fermi_level_percent": {"La 5d": 37, "Co 3d": 26, "Al 3p": 23, "La 4f": 5, "the rest": 9}, "states_at_the_fermi_level_per_eV_per_atom_of_its_element": {"La 5d": 0.33, "La 4f": 0.045, "Co 3d": 0.23, "Al 3p": 0.11}}, "structure": {"cell": {"a": 4.585, "c": 4.768}, "sites": [["La", "1a", 0, 0, 0], ["Mg", "1c", 0.5, 0.5, 0], ["Co", "1d", 0.5, 0.5, 0.5], ["Al", "2e", 0, 0.5, 0.5]], "relaxed_in": "r²SCAN", "starting_structure": "a calculated one from the Alexandria database"}, "ground_state": {"method": "r²SCAN", "program": "our DFT code", "energy_above_hull_meV_per_atom": 109, "magnetic_order": "antiferromagnetic"}, "notes_on_the_results": {"notes": ["Within 1.5 eV of the Fermi level the density of states, per eV and atom and averaged over about 0.1 eV, is highest (1.18) at the upper end of that range. Within 1.5 eV of the Fermi level it is lowest (0.18) at the Fermi level.", "The remaining notes are on the crystal's structure and ground state.", "Only some starts reach its moments, and DFT often gives such a metal moments that the real one lacks, so this one's may not be real."]}, "run_times": {"this_property": ["Our DFT code, r²SCAN single point with density of states (10 atoms, 256 k-points, 1,372-point k-mesh for the density of states, spin-polarised): 22 s on 16 vCPUs (AMD EPYC)."]}}